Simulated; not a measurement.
{"formula": "HfCuGeAs", "space_group": "P4/nmm", "property": "plasma frequency and Fermi velocity", "method": {"name": "r²SCAN", "program": "The DFT code and BoltzTraP2 26.3.1", "known_error": "In our tests on 28 metals, its plasma frequencies missed the measured ones by 13% in the median and were mostly too high, most of all in the magnets Fe and FeSn, at 1.7 and 2.6 times the measured."}, "notes": ["BoltzTraP2 interpolated the bands from 2457 irreducible k-points. The sums over the Fermi surface are at 300 K, without spin–orbit coupling. The plasma frequency is Drude's, unscreened. All electrons are taken to have one mean free path λ, which isn't calculated. Correlations that make electrons heavier are left out."], "values": {"plasma_frequency_eV": 3.38, "rms_fermi_velocity_1e5_m_per_s": 7.71, "resistivity_times_mean_free_path_1e-16_ohm_m2": 35.1, "lowest_plasma_frequency_eV": 1.68, "highest_plasma_frequency_eV": 3.97, "resistivity_times_mean_free_path_along_best_axis_1e-16_ohm_m2": 26.6, "resistivity_times_mean_free_path_along_worst_axis_1e-16_ohm_m2": 97.4}, "structure": {"origin_choice": 2, "cell": {"a": 3.688, "c": 9.619}, "sites": [["Hf", "2c", 0.25, 0.25, 0.2756], ["Cu", "2a", 0.75, 0.25, 0], ["Ge", "2b", 0.75, 0.25, 0.5], ["As", "2c", 0.25, 0.25, 0.8229]], "relaxed_in": "r²SCAN", "starting_structure": "a calculated one from the Materials Project"}, "ground_state": {"method": "r²SCAN", "program": "dft", "energy_above_hull_meV_per_atom": 19, "magnetic_order": "none"}, "notes_on_the_results": {"notes": ["The plasma frequency is 3.97 eV in the ab plane and 1.68 along c, with a root mean square of 3.38. On their own k-mesh, these sums have 0.12 states per eV and atom at the Fermi level.", "The resistivity times λ is 26.6 × 10⁻¹⁶ Ω m² in the ab plane and 97.4 along c, with a harmonic mean of 35.1."]}, "run_times": {"this_property": ["r²SCAN single point with band energies, 2 runs (8 atoms, 324 k-points): 15 s (bands at 72 k-points) and 24 s (bands at 164 k-points) on 4 vCPUs (AMD EPYC).", "r²SCAN single point with band energies, 8 runs (8 atoms, 324 k-points): from 10 s (bands at 385 k-points) to 29 s (bands at 1,228 k-points) on 16 vCPUs (AMD EPYC), summing to 2.5 min.", "BoltzTraP2, band interpolation and Boltzmann transport, 5 runs (8 atoms, 4 bands): from 4 s (72 irreducible k-points) to 48 s (2,457 irreducible k-points) on 4 vCPUs (AMD EPYC), summing to 75 s.", "Together these used 47 vCPU-minutes."]}}